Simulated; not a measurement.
{"formula": "BiInO4", "space_group": "Cmmm", "property": "vacancy", "of": {"defect": "Bi vacancy", "charge": 0}, "method": {"name": "r²SCAN supercell, relaxed in a fixed cell", "program": "dft", "known_error": "In 25 pure metals the vacancy's energy was 0.3 eV from the measured one on average and up to 1.1 eV off; no alloy or metallic compound was checked, and of magnetic compounds only two oxides, whose O vacancies were 0.3 and 0.9 eV too high."}, "notes": ["The values leave out spin–orbit coupling."], "caution": "The crystal's structure or ground state is in some doubt; see the notes after the results.", "structure": {"cell": {"a": 6.795, "b": 7.052, "c": 3.347}, "sites": [["Bi", "2a", 0, 0, 0], ["In", "2c", 0.5, 0, 0.5], ["O", "4g", 0.303, 0, 0], ["O", "4j", 0, 0.1907, 0.5]], "relaxed_in": "r²SCAN", "starting_structure": "a calculated one from the Open Quantum Materials Database"}, "values": {"formation_energy_with_its_atom_put_in_its_element_eV": null, "element_as": null, "change_of_net_moment_muB": null}, "ground_state": {"method": "r²SCAN", "program": "dft", "energy_above_hull_meV_per_atom": 27, "magnetic_order": "none"}, "notes_on_the_results": {"notes": ["Its energy isn't settled. It seems to shift the Fermi level of so small a supercell, which can make its energy far too high. In a supercell of 48 atoms that repeats every 9.5 Å, the calculation gave 9.26 eV for the vacancy, against rhombohedral Bi (space group R-3m). A lone vacancy's energy in this crystal may be very different, so nothing here counts as a value. A learned potential (PET-OMat) gave DFT its first guess.", "The remaining notes are on the crystal's structure and ground state.", "The ground state's bands, in r²SCAN, touch or overlap only slightly, and that functional can close a real gap."]}, "run_times": {"this_property": ["The learned potential PET-OMat, relaxations of a supercell with a vacancy (47 atoms, 1 defect position): 76 s on 16 vCPUs (AMD EPYC).", "r²SCAN relaxation in a fixed cell, 2 runs (3×3×3 k-mesh): 39 s (48 atoms, 5 steps) and 89 s (47 atoms, 8 steps) on 16 vCPUs (AMD EPYC).", "r²SCAN relaxation in a fixed cell (47 atoms, 3×3×3 k-mesh, 6 steps): 47 s on 4 vCPUs (AMD EPYC).", "r²SCAN single point, 2 runs (6 atoms): 5 s (216 k-points) and 17 s (1,728 k-points) on 4 vCPUs (Intel Xeon).", "r²SCAN single point (47 atoms, 3×3×3 k-mesh): 46 s on 4 vCPUs (Intel Xeon).", "r²SCAN single point (47 atoms, 6×6×6 k-mesh): 3.0 min on 16 vCPUs (AMD EPYC).", "Together these used 1.8 vCPU-hours.", "Its runs, timed or not, include those on the perfect crystal, but not any shared ones behind its element's energy."]}}